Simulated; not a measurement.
{"material": "amorphous SiO₂/largely crystalline HfO₂ with an oxide layer of W, at 10.9×10¹⁴ cations/cm²", "family": "thinner and thicker dipole layers between amorphous silica and largely crystalline hafnia", "design": {"dopant": "W", "codopant": null, "share": 50, "cations": 12}, "added_cations_1e14_per_cm2": {"W": 10.88}, "method": "Learned potentials made this structure. NEP89 quenched the two films, and PET-MAD relaxed them, and then, with every mass set to 25 u, melted the middle of the stack at 5000 K, held it at 3200 K for 4.5 ps, cooled it to 1400 K in 9 ps and then to 100 K, and relaxed it. r²SCAN at 500 eV (PAW, Γ point, dipole correction) then relaxed it for up to 12 steps, towards 0.12 eV/Å. Atoms tagged 0 stayed where the potentials put them, and those tagged 2 moved as one body. The undoped stacks' and crystalline oxides' values were calculated beforehand in the DFT code, with the same PAW files. A threshold shift is the vacuum step of a blank, which is the same stack with a layer of HfO₂, less this stack's. Each film's order is measured by the strongest Bragg peak of its outermost 12 cations, which is 1 in a perfect crystal. With only that many atoms, even a glass has a sizeable peak by chance. They are mostly atoms that are held during the melt, so either film can be less ordered nearer the layer. A cell counts only if a chain of bonds to oxygen joins the silica to the hafnia. By our own rule, a bond is within 1.25 times the sum of two covalent radii, or 3.1 Å for Ag, Cd, Hg, Tl, Pb, Bi and Po. This test wasn't applied to the blank's cells, or to those of the check against measurements. The blank's layer has as many cations as this one. What HSE06 adds to the blank is taken from a blank with eight.", "check_against_measurements": "At this dose the method failed its check. With La, Al and Y, mean shifts from the blank were 0.37 V off, where predicting no shift gives 0.29, though the three came out in the measured order. From the stack with no layer, which wasn't the check's zero, they were 0.20 V off. The measured values were interpolated or scaled from other doses, and the other elements and quantities are unchecked at this one. No measured shift was compared for W.", "limits": "There is no silicon channel, gate metal or fixed charge, and the layer was put at the interface by hand. The potentials have no explicit long-range electrostatics. PET-MAD's energies favour large dipoles more than r²SCAN's do, so it probably exaggerates differences between layers. The slab's free faces can set its gap. The melt's height is fixed by an assumed volume for each oxide, which the added thickness mostly repeats.", "zero_of_the_shifts": "The blank only adds HfO₂ to HfO₂, which should shift nothing, yet its vacuum step lies 0.41 ± 0.05 V from that of the stack with no layer, for an unknown cause. So the zero of these shifts is unsure by about that much, and those from the blank were mostly more negative than the measured ones. This layer's mean shift is negative from the blank and positive from the stack with no layer, so the calculation doesn't show which way it moves a threshold.", "threshold_shift_of_all_cells_V": {"mean": -0.392, "standard_error": 0.086, "cells": 108, "mean_from_the_stack_with_no_layer": 0.01}, "r2SCAN": {"vacuum_step_hafnia_less_silica_eV": -1.118, "slab_gap_eV": 2.503, "highest_filled_state_shares": {"O": 0.97, "Si": 0.0, "Hf": 0.0, "W": 0.03}, "lowest_empty_state_shares": {"O": 0.39, "Si": 0.02, "Hf": 0.0, "W": 0.59}, "threshold_shift_V": -0.692, "largest_force_left_eV_per_angstrom": 1.329, "dopants": {"W": {"effective_coordination_number": 4.38, "oxygen_bond_angstrom": 1.825, "share_of_its_oxygens_on_Si": 0.19, "share_of_its_oxygens_on_Hf": 0.26}}, "strongest_Bragg_peak_of_the_outermost": {"Hf": 1.0, "Si": 0.48}, "fewest_bonds_to_cut_to_part_the_films": 6, "Si_O_Si_bridges": 44, "oxygens_on_one_Si": 8, "O_O_bonds": 0}, "structure_from_the_learned_potentials": {"cell_angstrom": [10.5, 10.5, 33.0], "elements": "O Si Si Si O O O Si O O O Si Si O Si O Si Si Si O Si O O Si O O O Si Si O O O O O Si O O Si O O Si O O O O Si O O Si O O O O Si O Si O O O Si Si O O Si O O O O O O O O Hf O O Hf O O O O Hf O O Hf Hf O Hf O O O Hf O Hf O O O O O Hf O Hf O O O Hf O O Hf O O Hf Hf O O Hf O O O O Hf Hf O O O O Hf O Hf O O Hf O O O Hf O O O Hf O Hf O O Hf O O W O W W W O O O O O O O W O O W O O O O W O O O W O O W O O O O W O W O O O O O O O O O W O", "tags": "111000111110010001101110010110011100010110000011001010110000011100100001212122111212211222111112212121112212111121222211221111222212112222221121111111111111111111111111111111111111111111111111", "positions_angstrom": [[4.924, 1.812, 12.132], [5.195, 3.096, 11.156], [6.405, 7.334, 9.273], [1.159, 3.825, 6.06], [6.919, 7.622, 6.076], [6.469, 1.469, 6.297], [10.367, 4.096, 9.976], [10.018, 4.18, 11.542], [1.885, 0.487, 15.635], [7.916, 0.795, 11.26], [6.123, 9.895, 12.925], [8.874, 3.632, 6.386], [10.361, 4.846, 8.561], [3.191, 8.677, 15.512], [3.841, 4.795, 5.864], [1.033, 4.197, 7.647], [7.846, 0.888, 6.975], [7.05, 1.212, 9.954], [4.623, 9.733, 10.015], [4.77, 3.497, 5.465], [7.65, 6.254, 11.874], [10.139, 1.069, 10.135], [1.913, 9.548, 13.411], [8.081, 8.376, 6.96], [1.217, 0.791, 8.297], [9.007, 5.409, 11.734], [1.856, 8.238, 7.478], [0.825, 9.444, 12.25], [0.579, 10.433, 9.496], [8.982, 2.022, 6.679], [10.392, 9.069, 8.93], [6.933, 5.481, 13.12], [3.96, 9.973, 11.475], [1.235, 6.769, 14.653], [2.26, 1.358, 7.194], [3.602, 4.779, 7.463], [3.718, 9.927, 8.687], [9.451, 1.155, 11.59], [2.317, 4.683, 5.272], [6.602, 2.756, 10.363], [4.774, 0.278, 12.644], [7.567, 8.204, 8.519], [1.594, 2.268, 6.045], [10.159, 4.002, 5.434], [4.715, 6.122, 5.542], [6.066, 3.047, 6.348], [7.712, 7.801, 12.392], [5.374, 8.31, 10.036], [0.318, 7.854, 7.953], [0.245, 6.421, 8.727], [1.409, 9.838, 10.78], [8.157, 9.908, 6.418], [4.026, 0.315, 14.082], [4.162, 3.597, 8.406], [9.63, 2.71, 12.092], [6.476, 8.369, 13.319], [7.372, 3.883, 5.824], [3.384, 2.216, 8.007], [7.768, 0.681, 8.56], [3.17, 9.232, 7.311], [5.41, 7.195, 6.552], [4.125, 3.584, 10.011], [6.972, 6.288, 10.383], [2.734, 10.063, 14.698], [5.585, 6.609, 8.067], [2.811, 0.039, 6.418], [5.671, 0.428, 9.882], [9.612, 7.793, 6.832], [8.996, 4.578, 7.708], [4.389, 8.449, 6.62], [5.712, 3.369, 7.92], [8.66, 3.898, 19.335], [4.104, 0.116, 27.3], [6.943, 5.342, 24.057], [5.577, 0.117, 25.915], [2.888, 0.003, 23.525], [2.812, 8.873, 27.672], [8.097, 7.115, 25.72], [5.024, 4.371, 12.132], [4.26, 8.864, 23.91], [0.571, 2.106, 22.242], [8.1, 3.616, 25.722], [1.646, 8.784, 24.007], [4.104, 3.616, 27.302], [6.688, 5.369, 26.206], [4.398, 7.199, 21.819], [0.455, 5.4, 22.493], [5.572, 7.117, 25.912], [0.005, 1.866, 27.723], [0.005, 8.867, 27.725], [5.842, 2.086, 21.941], [6.616, 1.959, 16.335], [8.365, 3.644, 23.602], [9.436, 1.695, 23.525], [1.817, 3.77, 22.311], [2.851, 0.117, 25.714], [5.252, 8.865, 27.728], [1.703, 5.53, 24.121], [9.356, 3.616, 27.303], [6.889, 8.255, 14.904], [1.438, 5.37, 26.201], [4.198, 1.565, 23.218], [1.242, 0.143, 22.254], [4.095, 1.427, 19.946], [1.442, 1.868, 26.199], [0.32, 7.119, 25.91], [3.211, 6.594, 19.532], [6.692, 1.866, 26.208], [6.808, 2.076, 20.038], [6.648, 0.129, 22.18], [5.689, 8.79, 22.421], [8.366, 7.13, 23.62], [5.576, 3.617, 25.916], [9.807, 3.743, 22.141], [1.441, 8.869, 26.198], [0.325, 0.118, 25.909], [0.003, 5.368, 27.725], [5.25, 5.368, 27.728], [6.558, 8.72, 20.28], [3.26, 3.488, 23.58], [9.354, 7.117, 27.302], [8.102, 0.11, 25.722], [5.484, 5.348, 20.088], [3.285, 4.008, 18.896], [4.249, 5.394, 23.753], [8.108, 0.182, 23.652], [2.849, 3.619, 25.718], [9.359, 0.114, 27.302], [8.063, 5.369, 27.676], [8.065, 1.869, 27.677], [0.408, 8.729, 22.104], [2.809, 5.372, 27.672], [9.373, 9.111, 23.454], [9.471, 5.385, 23.972], [6.69, 8.867, 26.206], [2.845, 7.126, 25.716], [0.324, 3.619, 25.91], [2.813, 1.869, 27.671], [4.101, 7.118, 27.301], [5.253, 1.866, 27.728], [3.091, 7.12, 23.632], [3.773, 9.646, 21.634], [8.063, 8.866, 27.678], [5.7, 5.383, 22.319], [5.534, 4.303, 17.529], [3.901, 9.034, 19.002], [5.116, 5.474, 13.682], [1.475, 8.891, 20.233], [4.418, 5.517, 18.71], [2.173, 7.245, 16.141], [3.162, 8.361, 20.377], [0.415, 5.381, 20.283], [4.971, 3.77, 14.681], [9.751, 7.014, 22.128], [5.509, 6.132, 15.343], [8.773, 7.014, 19.2], [1.812, 7.141, 22.045], [3.901, 2.139, 17.13], [9.673, 5.404, 19.04], [0.842, 4.784, 12.341], [4.551, 3.667, 21.967], [5.246, 2.981, 16.349], [1.571, 2.3, 20.368], [6.909, 7.103, 22.236], [0.504, 7.812, 12.343], [9.593, 1.929, 17.917], [0.273, 1.083, 16.535], [7.441, 8.484, 17.59], [10.273, 2.142, 15.284], [6.891, 1.984, 23.978], [8.51, 1.916, 19.395], [8.083, 0.112, 18.893], [5.44, 6.84, 17.813], [1.687, 6.367, 12.691], [9.506, 1.498, 20.758], [1.112, 7.862, 17.311], [7.932, 6.019, 16.561], [1.775, 1.884, 24.044], [2.791, 2.2, 19.087], [9.864, 10.135, 16.444], [6.735, 7.218, 16.476], [0.034, 5.228, 17.578], [3.162, 5.972, 16.893], [6.938, 8.857, 24.099], [3.249, 5.752, 13.619], [5.212, 7.336, 13.089], [9.307, 9.156, 20.669], [1.652, 1.288, 18.0], [2.639, 6.701, 11.324], [7.044, 3.757, 22.07], [8.065, 8.85, 19.426], [10.092, 10.486, 12.53]]}, "structure_after_r2SCAN": {"cell_angstrom": [10.5, 10.5, 33.0], "elements": "O Si Si Si O O O Si O O O Si Si O Si O Si Si Si O Si O O Si O O O Si Si O O O O O Si O O Si O O Si O O O O Si O O Si O O O O Si O Si O O O Si Si O O Si O O O O O O O O Hf O O Hf O O O O Hf O O Hf Hf O Hf O O O Hf O Hf O O O O O Hf O Hf O O O Hf O O Hf O O Hf Hf O O Hf O O O O Hf Hf O O O O Hf O Hf O O Hf O O O Hf O O O Hf O Hf O O Hf O O W O W W W O O O O O O O W O O W O O O O W O O O W O O W O O O O W O W O O O O O O O O O W O", "tags": "111000111110010001101110010110011100010110000011001010110000011100100001212122111212211222111112212121112212111121222211221111222212112222221121111111111111111111111111111111111111111111111111", "positions_angstrom": [[4.86, 1.923, 12.078], [5.199, 3.224, 11.157], [6.392, 7.36, 9.258], [1.159, 3.825, 6.06], [6.919, 7.622, 6.076], [6.469, 1.469, 6.297], [10.377, 4.108, 9.975], [10.046, 4.258, 11.538], [1.969, 0.689, 15.604], [7.906, 0.899, 11.225], [6.149, 10.064, 12.689], [8.874, 3.632, 6.386], [10.361, 4.846, 8.561], [3.13, 8.778, 15.367], [3.841, 4.795, 5.864], [1.033, 4.197, 7.647], [7.846, 0.888, 6.975], [7.032, 1.296, 9.926], [4.635, 9.792, 9.993], [4.77, 3.497, 5.465], [7.698, 6.363, 11.785], [10.116, 1.1, 10.101], [1.838, 9.755, 13.403], [8.081, 8.376, 6.96], [1.217, 0.791, 8.297], [9.045, 5.506, 11.678], [1.856, 8.238, 7.478], [0.772, 9.536, 12.247], [0.559, 10.449, 9.488], [8.982, 2.022, 6.679], [10.392, 9.069, 8.93], [6.987, 5.697, 13.079], [3.918, 10.052, 11.418], [1.186, 6.987, 14.576], [2.26, 1.358, 7.194], [3.602, 4.779, 7.463], [3.718, 9.927, 8.687], [9.438, 1.24, 11.555], [2.317, 4.683, 5.272], [6.598, 2.847, 10.361], [4.747, 0.383, 12.549], [7.567, 8.204, 8.519], [1.594, 2.268, 6.045], [10.159, 4.002, 5.434], [4.715, 6.122, 5.542], [6.066, 3.047, 6.348], [7.752, 7.959, 12.151], [5.41, 8.381, 10.026], [0.318, 7.854, 7.953], [0.245, 6.421, 8.727], [1.378, 9.903, 10.786], [8.157, 9.908, 6.418], [4.074, 0.35, 14.012], [4.162, 3.597, 8.406], [9.646, 2.785, 12.073], [6.536, 8.553, 13.075], [7.372, 3.883, 5.824], [3.384, 2.216, 8.007], [7.768, 0.681, 8.56], [3.17, 9.232, 7.311], [5.41, 7.195, 6.552], [4.14, 3.7, 10.003], [6.955, 6.286, 10.336], [2.731, 10.22, 14.647], [5.585, 6.609, 8.067], [2.811, 0.039, 6.418], [5.644, 0.525, 9.844], [9.612, 7.793, 6.832], [8.996, 4.578, 7.708], [4.389, 8.449, 6.62], [5.712, 3.369, 7.92], [8.676, 4.841, 18.772], [4.037, 1.149, 26.991], [6.91, 6.361, 23.771], [5.509, 1.15, 25.606], [2.83, 1.027, 23.228], [2.744, 9.907, 27.363], [8.029, 8.148, 25.412], [5.068, 4.465, 12.184], [4.224, 9.883, 23.617], [0.5, 3.108, 21.934], [8.032, 4.649, 25.413], [1.593, 9.785, 23.686], [4.037, 4.65, 26.994], [6.621, 6.402, 25.897], [4.344, 8.224, 21.528], [0.391, 6.404, 22.153], [5.504, 8.151, 25.604], [-0.062, 2.899, 27.414], [-0.063, 9.901, 27.416], [5.809, 3.08, 21.671], [7.382, 3.098, 16.9], [8.32, 4.65, 23.299], [9.394, 2.719, 23.232], [1.764, 4.771, 21.931], [2.783, 1.151, 25.405], [5.185, 9.898, 27.419], [1.644, 6.529, 23.788], [9.289, 4.649, 26.994], [7.025, 8.577, 14.633], [1.37, 6.404, 25.892], [4.145, 2.582, 22.971], [1.16, 1.152, 21.977], [4.229, 2.223, 19.942], [1.374, 2.902, 25.89], [0.253, 8.153, 25.601], [3.134, 7.454, 19.334], [6.624, 2.9, 25.899], [6.883, 3.059, 19.777], [6.602, 1.13, 21.878], [5.651, 9.817, 22.127], [8.331, 8.16, 23.315], [5.509, 4.651, 25.607], [9.747, 4.755, 21.82], [1.373, 9.902, 25.889], [0.258, 1.152, 25.6], [-0.065, 6.401, 27.416], [5.182, 6.401, 27.42], [6.649, 9.654, 19.946], [3.168, 4.521, 23.266], [9.287, 8.15, 26.993], [8.035, 1.144, 25.413], [5.471, 6.364, 19.929], [3.368, 4.739, 18.777], [4.186, 6.418, 23.476], [8.061, 1.2, 23.352], [2.781, 4.652, 25.41], [9.292, 1.148, 26.993], [7.995, 6.402, 27.367], [7.998, 2.902, 27.368], [0.371, 9.744, 21.783], [2.741, 6.406, 27.363], [9.325, 10.133, 23.124], [9.427, 6.405, 23.645], [6.622, 9.9, 25.897], [2.777, 8.16, 25.407], [0.256, 4.652, 25.601], [2.745, 2.903, 27.362], [4.034, 8.152, 26.992], [5.185, 2.9, 27.419], [3.03, 8.139, 23.339], [3.675, 10.636, 21.363], [7.995, 9.9, 27.37], [5.662, 6.385, 22.086], [5.63, 5.107, 17.578], [3.978, 9.864, 18.778], [5.178, 5.726, 13.649], [1.466, 9.903, 19.915], [4.344, 6.355, 18.583], [1.966, 7.544, 16.157], [3.123, 9.3, 20.147], [0.307, 6.322, 19.876], [5.397, 4.101, 14.81], [9.712, 8.037, 21.811], [5.558, 6.574, 15.225], [8.98, 8.031, 18.794], [1.776, 8.136, 21.704], [4.474, 2.644, 17.239], [9.701, 6.344, 18.521], [0.873, 4.875, 12.32], [4.505, 4.667, 21.711], [5.744, 3.675, 16.588], [1.66, 3.072, 20.118], [6.844, 8.124, 21.968], [0.47, 7.92, 12.347], [10.0, 2.669, 17.804], [0.449, 1.61, 16.449], [7.318, 9.229, 17.266], [10.51, 2.57, 15.112], [6.859, 2.99, 23.693], [8.514, 2.864, 18.974], [8.043, 1.059, 18.495], [5.28, 7.63, 17.524], [1.686, 6.485, 12.683], [9.434, 2.538, 20.434], [1.182, 8.625, 17.261], [7.923, 6.651, 16.691], [1.703, 2.922, 23.726], [2.971, 2.937, 18.956], [9.85, 10.783, 16.523], [6.727, 7.826, 16.322], [0.272, 6.12, 17.148], [3.09, 6.372, 16.874], [6.894, 9.892, 23.794], [3.282, 5.89, 13.574], [5.27, 7.517, 12.91], [9.311, 10.198, 20.335], [2.028, 1.987, 17.748], [2.595, 6.888, 11.31], [6.991, 4.775, 21.782], [8.129, 9.815, 19.061], [10.028, 10.563, 12.508]]}, "notes_on_the_results": {"note": "This is one small cell. Its step scatters from cell to cell by 0.6 to 1.2 V, depending on the layer, so only the mean of many is a prediction. A state's shares are as the DFT code divides it among the atoms, and another division would give other shares. In 25 of the 108 cells in the mean, cutting 3 bonds or fewer would part the two films. The other 83 have a mean shift of −0.36 ± 0.10 V."}, "run_times": ["melt and quench of 2 cells with the learned potential PET-MAD, 64 runs (192 atoms): 2,823 to 6,207 s each on 4 vCPUs (AMD EPYC, Intel Xeon).", "r²SCAN relaxation, 128 runs (192 atoms): 179 to 1,510 s each on 16 vCPUs (AMD EPYC, Intel Xeon).", "HSE06 single point, 4 runs (192 atoms): 663 to 1,367 s each on 16 vCPUs (AMD EPYC, Intel Xeon)."]}